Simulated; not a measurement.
{"formula": "C12H18Cu4I4N4", "space_group": "P-1", "property": "refractive index and optical absorption", "method": {"name": "r²SCAN+rVV10 by independent particles, moved to HSE06's gap, without excitons, local fields, phonons or spin–orbit coupling", "program": "dft", "known_error": "In our tests on 54 crystals with direct gaps over 1.2 eV, it missed the refractive index measured below the gap by 3% on average, while Abbe numbers were about a quarter too high, and absorption near the edge was often only half the measured."}, "notes": ["Local fields would lower the index and the absorption most for light polarised perpendicular to its layers. In our tests on four layered semiconductors, that index less the one within the layers was 0.2 to 0.6 too high, so a large birefringence may be half the real one, and a small one many times too small or of the wrong sign. If p, d or f levels of I form a band edge, spin–orbit coupling mixes them, which can brighten a weak or forbidden transition, though not one that parity forbids, and can shrink the spread between polarisations.", "The onsets share the error of HSE06's gap. In our tests on 80 compounds of Cu or Ag, HSE06 missed the measured gap by 0.35 eV on average, and was usually too narrow.", "The remaining notes are on the crystal's structure and ground state.", "r²SCAN binds monovalent Cu in halides too weakly against divalent Cu and the metal, by 0.3 to 0.5 eV for each Cu atom in our tests against measurement. So it makes the real CuCl, CuBr and CuI unstable, and halides with less Cu too stable.", "r²SCAN+rVV10 puts Cu's and Ag's filled d levels too high, so such a compound's gap is typically 0.6 to 1.1 eV too narrow, and can close."], "caution": "Some of these results are doubtful; see the notes after them.", "values": {"refractive_index_at_long_wavelengths": 1.95, "electronic_permittivity": 3.81, "refractive_index_at_589_nm": 2.01, "refractive_index_at_589_nm_by_polarisation": {"at 38° from c": 1.92, "at 39° from a": 2.03, "at 54° from c": 2.08}, "birefringence_at_long_wavelengths": 0.148, "birefringence_at_589_nm": 0.161, "abbe_number": 23, "onset_of_direct_absorption_at_1_per_μm_eV": 3.82, "onset_above_band_gap_eV": 0.01, "onset_of_direct_absorption_at_10_per_μm_eV": 4.67, "direct_absorption_at_589_nm_per_μm": 0, "efficiency_of_an_ideal_solar_cell_0.5_μm_thick_by_direct_absorption_percent": 0.2}, "structure": {"cell": {"a": 4.169, "b": 10.231, "c": 12.201, "alpha": 108.78, "beta": 95.01, "gamma": 93.72}, "sites": [["N", "2i", 0.0584, 0.2316, 0.2132], ["N", "2i", 0.331, 0.095, 0.2851], ["H", "2i", 0.1305, 0.8987, 0.1619], ["H", "2i", 0.2123, 0.9303, 0.9298], ["H", "2i", 0.1695, 0.9573, 0.4275], ["H", "2i", 0.2385, 0.8754, 0.6076], ["H", "2i", 0.3145, 0.128, 0.5165], ["H", "2i", 0.2941, 0.64, 0.6132], ["H", "2i", 0.3467, 0.4426, 0.3867], ["H", "2i", 0.3706, 0.0492, 0.6917], ["H", "2i", 0.4128, 0.3409, 0.4786], ["Cu", "2i", 0.0223, 0.6111, 0.8442], ["Cu", "2i", 0.4961, 0.4516, 0.8468], ["C", "2i", 0.0342, 0.9043, 0.8546], ["C", "2i", 0.1331, 0.01, 0.1891], ["C", "2i", 0.2796, 0.2282, 0.2978], ["C", "2i", 0.3883, 0.0288, 0.4627], ["C", "2i", 0.4458, 0.3491, 0.3929], ["C", "2i", 0.4507, 0.9515, 0.6387], ["I", "2i", 0.0593, 0.6439, 0.2898], ["I", "2i", 0.4654, 0.3049, -0.0027]], "relaxed_in": "r²SCAN+rVV10", "starting_structure": "a measured one from the Crystallography Open Database"}, "ground_state": {"method": "r²SCAN+rVV10", "program": "dft", "energy_above_hull_meV_per_atom": 170, "magnetic_order": "none"}, "notes_on_the_results": {"notes": ["Every transition is moved up by 0.99 eV, which makes the least direct gap 3.81 eV, as in HSE06. That is also its band gap.", "The transition across r²SCAN+rVV10's least direct gap, at Γ, is weak: its Kane energy 2|p|²/m is 0.89 eV, as a mean over polarisations. The first transition at that point whose mean Kane energy is 1 eV or more lies 1.77 eV higher.", "Some polarisation reaches 1 per μm at 3.81 eV, and at 4.25 eV all of them do, a spread of 0.44 eV. The first polarisation lies along a and the last nearly perpendicular to the ab plane, 81° apart.", "Up to 11 eV, the mean ε₂, smoothed, has a peak of 6.1 at 8.0 eV.", "Spin–orbit coupling, which is left out, narrows the least direct gap by 0.11 eV, and may move the onsets by as much."]}, "run_times": {"this_property": ["HSE06 single point with band energies (42 atoms, 20 k-points, bands at 5 k-points): 55 s on 32 vCPUs (AMD EPYC).", "r²SCAN+rVV10 single point with independent-particle optics, 2 runs (42 atoms, 48 k-points): 42 s (1 k-point for the optics, 62 empty bands) and 12 min (112 empty bands) on 16 vCPUs (AMD EPYC).", "Together these used 3.8 vCPU-hours."]}}